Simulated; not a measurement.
{"formula": "Nb5Se4", "space_group": "I4/m", "property": "thermal expansion", "method": {"name": "harmonic phonons by finite displacements in r²SCAN", "program": "Our DFT code for the forces and phonopy 4.13 for the interpolation, with our own scripts for the force constants and sums", "known_error": "In our tests of r²SCAN, 11 of 136 crystals with a measured structure had an imaginary mode, and in 7 crystals whose lowest mode was at 20i to 73i cm⁻¹, VASP's lay within 9 cm⁻¹ of it."}, "notes": ["The electrons are smeared by 0.15 eV, which weakens any anomaly that comes from the Fermi surface.", "In a metal an imaginary mode can depend on the functional: in our test on a compound without moments, one of about 70i cm⁻¹ in r²SCAN was a real 75 in PBEsol.", "The k-points can move a metal's low modes far: in our tests a denser mesh raised one by half in one metal, and made a large imaginary one real in another.", "Wavevectors q are in the reciprocal axes of the conventional cell."], "caution": "Some of these results are doubtful; see the notes after them.", "values": {"mean_linear_expansion_at_300_K_1e-6_per_K": null}, "structure": {"cell": {"a": 9.942, "c": 3.45}, "sites": [["Nb", "2a", 0, 0, 0], ["Nb", "8h", 0.3048, 0.3737, 0], ["Se", "8h", 0.0589, 0.2809, 0]], "relaxed_in": "r²SCAN", "starting_structure": "a calculated one from the Materials Project"}, "ground_state": {"method": "r²SCAN", "program": "our DFT code", "energy_above_hull_meV_per_atom": 12, "magnetic_order": "none"}, "notes_on_the_results": {"notes": ["No expansion was calculated, since the quasi-harmonic approximation needs every phonon to be real.", "The imaginary modes weren't calculated again with more k-points, although too few can make one where the bands are steep.", "There are imaginary modes at 1 of the 4 wavevectors that were calculated. The lowest calculated mode is 39i cm⁻¹ at q = (1/2, 0, 1/2). It has 66% of its kinetic energy on Nb and 34% on Se. Nb moves furthest. So the crystal, as calculated, would distort at 0 K, unless zero-point motion prevents it. Heat can make such a structure stable, which harmonic phonons can't show."]}, "run_times": {"this_property": ["Our DFT code, r²SCAN single point, 41 runs: from 23 s (9 atoms, 504 k-points) to 81 s (18 atoms, 252 k-points) on 16 vCPUs, summing to 41 min.", "phonopy, phonon spectrum and thermal properties from given force constants (9 atoms): 1 s on 4 vCPUs (Intel Xeon).", "phonopy, phonon density of states from given force constants (9 atoms): 1 s on 4 vCPUs (Intel Xeon).", "Together these used 11 vCPU-hours."]}}